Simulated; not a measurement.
{"material": "amorphous Si₆₁Ti₂₅Al₈Zr₆ oxide", "nominal_atomic_percent": {"Al": 2.7, "O": 66.22, "Si": 20.61, "Ti": 8.45, "Zr": 2.03}, "how_its_cells_were_made": "The learned potential PET-MAD-S 1.6 cooled 6 melts of about 100 atoms (starting temperature 4000 to 4400 K) at 89 to 98 K/ps, with its pressure corrected to DFT's, to 45% of their starting temperature, and then to 300 K in a few ps. VASP, in r²SCAN+rVV10 without spin, then relaxed each glass's atoms and volume at 0 K. Springs kept the hot anions from pairing. So fast a quench leaves more disorder than a real glass has, and the composition may really crystallise or unmix.", "cell": "Number 3 of 6. One cell's values scatter about the glass's.", "atoms_in_the_cell": {"Al": 2, "O": 67, "Si": 21, "Ti": 9, "Zr": 2}, "structure": {"method": "A learned potential's quench, last relaxed in r²SCAN+rVV10 by our DFT code.", "cubic_cell_side_angstrom": 11.007, "positions_angstrom": {"Al": [[9.42, 5.47, 1.82], [10.84, 0.53, 7.46]], "O": [[7.23, 0.44, 10.45], [2.79, 7.68, 8.87], [10.31, 5.15, 0.41], [5.34, 4.94, 6.34], [10.83, 6.8, 9.31], [1.34, 5.4, 5.09], [10.78, 3.67, 5.4], [6.53, 9.51, 3.41], [10.04, 6.42, 5.81], [8.31, 2.61, 9.54], [8.15, 9.27, 5.89], [0.84, 0.2, 6.03], [4.18, 10.01, 2.66], [1.01, 4.27, 9.69], [3.47, 5.06, 9.03], [10.86, 8.17, 1.08], [4.69, 0.33, 9.81], [4.28, 5.34, 4.1], [7.39, 6.1, 7.45], [9.55, 1.3, 6.44], [5.64, 7.39, 5.08], [7.42, 3.42, 7.13], [2.46, 0.96, 2.91], [1.68, 6.28, 0.02], [10.31, 9.95, 7.99], [10.92, 1.63, 3.21], [3.8, 0.5, 4.84], [5.74, 2.6, 8.95], [4.0, 9.64, 6.7], [7.71, 5.39, 5.23], [0.53, 1.25, 8.89], [7.82, 4.7, 1.96], [0.76, 10.37, 2.09], [1.78, 3.91, 7.35], [8.05, 2.23, 1.17], [5.3, 2.86, 4.05], [9.76, 0.75, 10.8], [3.15, 6.24, 2.11], [5.81, 9.79, 0.76], [3.11, 2.52, 9.27], [6.11, 0.05, 5.74], [8.55, 7.01, 1.4], [2.21, 9.45, 4.24], [6.02, 0.96, 2.39], [8.01, 7.65, 4.09], [2.45, 2.89, 5.16], [3.4, 6.72, 6.2], [1.05, 1.51, 0.64], [4.24, 1.18, 7.33], [10.4, 9.07, 4.34], [8.97, 8.78, 10.41], [7.4, 0.84, 7.81], [10.27, 5.42, 3.31], [2.44, 8.58, 0.98], [7.02, 6.47, 10.21], [5.29, 4.53, 1.74], [8.81, 9.55, 2.01], [8.59, 7.92, 7.89], [3.05, 3.57, 2.58], [5.85, 7.23, 2.44], [1.25, 8.42, 6.72], [4.24, 6.83, 10.88], [5.16, 7.0, 8.33], [8.61, 0.3, 4.4], [0.8, 10.14, 10.51], [6.32, 9.23, 9.27], [8.35, 2.83, 4.06]], "Si": [[7.24, 2.35, 8.35], [4.59, 0.06, 6.24], [0.31, 0.72, 10.39], [4.42, 1.65, 8.88], [3.11, 10.61, 3.65], [4.66, 6.1, 5.44], [5.71, 10.41, 2.26], [10.73, 5.32, 4.81], [0.37, 5.63, 10.34], [6.43, 7.9, 3.76], [6.94, 4.82, 6.53], [2.85, 7.03, 0.76], [2.34, 3.91, 8.86], [9.25, 8.41, 0.96], [6.0, 10.44, 10.28], [8.35, 1.53, 10.78], [1.0, 9.3, 0.89], [3.93, 6.58, 9.26], [3.94, 4.92, 2.59], [1.44, 3.93, 5.81], [0.95, 0.98, 2.17]], "Ti": [[9.72, 1.92, 4.64], [6.87, 7.52, 8.81], [3.62, 2.42, 3.88], [8.37, 7.06, 6.01], [0.8, 9.55, 5.4], [7.87, 0.02, 6.22], [9.98, 8.43, 8.9], [8.75, 9.52, 3.87], [2.97, 8.18, 7.14]], "Zr": [[6.58, 6.02, 1.08], [6.89, 2.87, 2.64]]}}, "density": {"method": "The volume that VASP's r²SCAN+rVV10 gave after the learned potential's quench.", "known_error": "It was 4% from the measured density (root mean square) in 45 oxide glasses and dense films.", "g_per_cm3": 2.9}, "thermal_conductivity": {"method": "Calculated by the harmonic theory of Allen and Feldman, in r²SCAN+rVV10 without spin, by our plane-wave PAW DFT code. That relaxed the cell's atoms again at its volume, to 0.003 eV/Å, and found its force constants by perturbation theory, at 500 eV and Γ. They were interpolated to 4×4×4 wavevectors, with the long-ranged forces of the Born charges. A mode's diffusivity sums its couplings to the others by the heat flux, and we gave that sum's delta function a Gaussian's standard deviation of 1.4 meV, which is four spacings of the lower half of the modes. The modes have Bose–Einstein statistics, and the structure is frozen at every temperature. Anharmonicity, the long free paths of sound waves, any electrons' heat and a film's interfaces are left out.", "known_error": "It usually reads low, and it failed its check on films. For about 55 bulk oxide glasses at room temperature, it gave a median 0.8 of the measured value, and 0.65 to 1.1 for eight in ten. About a quarter of those were measured as diffusivities, which we multiplied by our own heat capacities. For 19 oxide and nitride films the median was 0.8 too, but that range was 0.5 to 1.6, and it predicted the changes between one laboratory's films no better than assuming none. In–Zn and In–Ga–Zn oxides read 0.45 to 0.75, and no oxide of Hf or Zr could be checked. Other temperatures are nearly unchecked, and the cold values can be much lower still, as Si₃N₄'s was at 100 K.", "at_300_k_w_per_m_k": 0.884, "along_x_y_and_z_at_300_k_w_per_m_k": [0.875, 0.787, 0.991], "by_temperature_w_per_m_k": {"100 K": 0.449, "150 K": 0.618, "200 K": 0.734, "250 K": 0.82, "300 K": 0.884, "400 K": 0.973, "500 K": 1.03, "600 K": 1.07}}, "dielectric_response": {"method": "Perturbation theory in r²SCAN+rVV10 by our DFT code, on a shifted 2×2×2 mesh, with the ions' part from the harmonic modes at Γ. One soft mode can dominate that part in a cell.", "known_error": "These weren't themselves checked against measurements. In 356 oxide cells both constants were a median 2% above those of a method in VASP, whose static constant erred by about 25% against measured oxides. That one was 1.6 to 1.8 times too high for five of nine films with much La or Zr, and only 0.4 to 0.6 of the four highest measured constants, those of Nb₂O₅, SrTa₂O₆, LaLuO₃ and a bismuth borate.", "electronic_dielectric_constant": 2.98, "static_dielectric_constant": 7.5, "mean_born_charges_e": {"Al": 2.86, "O": -1.88, "Si": 3.49, "Ti": 4.13, "Zr": 4.99}}, "run_times": ["r²SCAN+rVV10 relaxation, perturbation theory with a field and Allen–Feldman sums in our DFT code (101 atoms): 450 s on 16 vCPUs (AMD EPYC)."]}